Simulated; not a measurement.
{"material": "amorphous SiO₂/largely crystalline HfO₂ with an oxide layer of 50% Ca and 50% Nb, at 3.6×10¹⁴ cations/cm²", "family": "thinner and thicker dipole layers between amorphous silica and largely crystalline hafnia", "design": {"dopant": "Ca", "codopant": "Nb", "share": 50, "cations": 4}, "added_cations_1e14_per_cm2": {"Ca": 1.81, "Nb": 1.81}, "method": "Learned potentials made this structure. NEP89 quenched the two films, and PET-MAD relaxed them, and then, with every mass set to 25 u, melted the middle of the stack at 5000 K, held it at 3200 K for 4.5 ps, cooled it to 1400 K in 9 ps and then to 100 K, and relaxed it. r²SCAN at 500 eV (PAW, Γ point, dipole correction) then relaxed it for up to 12 steps, towards 0.12 eV/Å. Atoms tagged 0 stayed where the potentials put them, and those tagged 2 moved as one body. The undoped stacks' and crystalline oxides' values were calculated beforehand in the DFT code, with the same PAW files. A threshold shift is the vacuum step of a blank, which is the same stack with a layer of HfO₂, less this stack's. The blank's layer has as many cations as this one. What HSE06 adds to the blank is taken from a blank with eight. No cell was tested for whether bonds still join the silica to the hafnia.", "check_against_measurements": "At this dose the method failed its check. With La, Al and Y, mean shifts from the blank were 0.165 V off, where predicting no shift gives 0.166, though the three came out in the measured order. From the stack with no layer, which wasn't the check's zero, they were 0.05 V off. The measured values were interpolated or scaled from other doses, and the other elements and quantities are unchecked at this one. No measured shift was compared for Ca. No measured shift was compared for Nb.", "limits": "There is no silicon channel, gate metal or fixed charge, and the layer was put at the interface by hand. The potentials have no explicit long-range electrostatics. PET-MAD's energies favour large dipoles more than r²SCAN's do, so it probably exaggerates differences between layers. The slab's free faces can set its gap. The melt's height is fixed by an assumed volume for each oxide, which the added thickness mostly repeats.", "note": "This is one small glass. Its step scatters from glass to glass by 0.6 to 1.2 V, depending on the layer, so only the mean of many is a prediction. A state's shares are as the DFT code divides it among the atoms, and another division would give other shares.", "zero_of_the_shifts": "The blank only adds HfO₂ to HfO₂, which should shift nothing, yet its vacuum step lies 0.21 ± 0.05 V from that of the stack with no layer, for an unknown cause. So the zero of these shifts is unsure by about that much, and those from the blank were mostly more negative than the measured ones.", "threshold_shift_of_all_cells_V": {"mean": -0.224, "standard_error": 0.067, "cells": 128, "mean_from_the_stack_with_no_layer": -0.011}, "r2SCAN": {"vacuum_step_hafnia_less_silica_eV": -1.21, "slab_gap_eV": 3.723, "highest_filled_state_shares": {"O": 0.95, "Si": 0.0, "Hf": 0.05, "Ca": 0.0, "Nb": 0.0}, "lowest_empty_state_shares": {"O": 0.33, "Si": 0.01, "Hf": 0.07, "Ca": 0.0, "Nb": 0.59}, "threshold_shift_V": -0.428, "largest_force_left_eV_per_angstrom": 0.102, "dopants": {"Ca": {"effective_coordination_number": 3.79, "oxygen_bond_angstrom": 2.256, "share_of_its_oxygens_on_Si": 0.43, "share_of_its_oxygens_on_Hf": 0.71}, "Nb": {"effective_coordination_number": 4.56, "oxygen_bond_angstrom": 1.911, "share_of_its_oxygens_on_Si": 0.3, "share_of_its_oxygens_on_Hf": 0.7}}, "Si_O_Si_bridges": 42, "oxygens_on_one_Si": 12, "O_O_bonds": 0}, "HSE06_on_that_structure": {"vacuum_step_hafnia_less_silica_eV": -1.319, "slab_gap_eV": 4.834}, "structure_from_the_learned_potentials": {"cell_angstrom": [10.5, 10.5, 28.0], "elements": "O O Si O Si O Si O O O O Si O Si O O Si O O O O O O Si O O O O Si O O O Si Si Si O O Si O O Si O Si O O Si Si O O Si O Si Si O Si Si O O O O O O O O O O O Si O O Si Si O O Hf Hf O O O Hf Hf O O O O Hf Hf O Hf O Hf Hf O O O O O O O Hf Hf O O O O O O O O O Hf Hf O O O Hf Hf O O Hf O Hf O O O O Hf O Hf Hf O Hf Hf O O O O O Hf O Hf O O O O O O Ca Nb O O O O Nb Ca", "tags": "00001100111011010101000000110000100001011011001110101111010001100100101011122122111212212221211121221111211112211212122221222111222112221212122111111111111", "positions_angstrom": [[2.664, 7.051, 7.546], [5.564, 3.476, 8.017], [6.219, 0.589, 7.047], [2.446, 10.055, 8.957], [2.395, 3.074, 11.164], [5.65, 1.189, 10.238], [6.163, 3.412, 6.516], [1.375, 8.033, 5.513], [5.882, 0.189, 12.725], [6.777, 6.701, 10.139], [9.44, 8.418, 11.847], [8.824, 4.387, 7.335], [5.526, 6.997, 12.364], [10.14, 6.076, 15.319], [7.292, 1.156, 8.159], [0.512, 6.333, 11.92], [5.41, 6.345, 6.023], [4.125, 7.008, 9.935], [6.736, 7.254, 5.714], [0.01, 10.439, 9.919], [0.376, 8.959, 7.764], [8.032, 5.595, 8.014], [9.531, 3.603, 8.575], [0.558, 3.048, 8.597], [3.46, 4.846, 8.595], [6.916, 9.828, 6.312], [9.145, 7.05, 14.548], [7.722, 0.172, 10.734], [0.179, 8.973, 6.166], [4.008, 6.889, 5.329], [3.392, 2.081, 8.617], [5.607, 4.732, 5.699], [0.354, 4.9, 12.613], [7.649, 8.38, 6.505], [3.836, 6.4, 8.473], [9.908, 4.815, 6.194], [5.872, 1.86, 6.05], [2.035, 0.854, 13.261], [5.21, 6.528, 7.622], [1.082, 8.126, 10.169], [8.637, 2.917, 11.942], [7.77, 8.082, 8.115], [5.439, 7.379, 10.849], [9.376, 6.74, 9.848], [9.162, 8.438, 5.867], [3.307, 0.58, 7.995], [7.968, 6.8, 9.067], [0.796, 6.885, 16.131], [9.317, 4.402, 12.157], [0.934, 4.253, 6.088], [1.702, 4.081, 12.255], [4.21, 3.451, 8.881], [7.204, 1.483, 9.757], [4.415, 9.635, 16.626], [0.986, 9.412, 9.177], [6.076, 10.398, 11.153], [0.987, 2.714, 5.467], [3.872, 3.461, 10.558], [1.383, 4.032, 7.618], [1.86, 5.415, 5.455], [4.829, 0.07, 7.743], [1.231, 3.023, 10.03], [7.784, 2.801, 10.504], [2.594, 0.757, 6.54], [7.766, 3.491, 6.535], [7.668, 2.513, 13.196], [0.278, 0.039, 5.66], [2.464, 6.873, 5.926], [5.54, 9.017, 10.631], [0.528, 1.597, 7.848], [10.344, 7.423, 10.951], [1.073, 1.298, 6.319], [6.778, 1.891, 15.741], [2.712, 7.602, 17.65], [9.152, 5.34, 18.494], [2.461, 8.7, 22.25], [0.99, 8.703, 20.857], [4.99, 6.925, 19.087], [8.961, 8.711, 20.65], [2.463, 1.698, 22.25], [8.253, 8.563, 18.597], [10.303, 10.245, 19.005], [7.915, 0.584, 18.072], [1.315, 10.451, 22.671], [1.862, 4.245, 16.335], [2.462, 5.196, 22.248], [10.379, 3.449, 21.135], [1.227, 1.848, 18.119], [7.716, 5.201, 22.234], [3.76, 6.948, 22.62], [5.125, 6.95, 21.144], [3.134, 1.318, 18.659], [3.759, 10.449, 22.625], [4.557, 5.391, 16.827], [8.676, 0.03, 13.594], [1.343, 9.596, 16.068], [8.962, 1.7, 20.652], [6.413, 8.91, 17.968], [0.994, 5.198, 20.851], [5.123, 10.45, 21.147], [2.805, 6.106, 16.268], [0.857, 10.261, 13.0], [2.458, 9.956, 18.621], [7.626, 6.627, 18.584], [3.707, 8.704, 20.664], [9.488, 5.099, 16.475], [9.939, 3.525, 19.04], [4.952, 3.448, 19.037], [4.927, 0.224, 18.917], [6.237, 8.701, 20.851], [5.126, 3.449, 21.144], [0.864, 8.705, 17.846], [9.868, 2.292, 16.437], [6.239, 1.698, 20.858], [10.28, 7.065, 18.937], [10.38, 6.95, 21.133], [4.26, 8.701, 18.497], [9.012, 6.953, 22.602], [6.569, 10.448, 22.669], [7.714, 8.701, 22.236], [8.965, 5.202, 20.649], [8.016, 3.576, 15.912], [1.315, 3.45, 22.671], [9.01, 10.453, 22.613], [3.711, 1.697, 20.664], [3.262, 7.311, 14.819], [3.109, 9.209, 15.255], [0.306, 5.027, 14.229], [7.717, 1.699, 22.24], [10.377, 10.453, 21.137], [3.759, 3.446, 22.62], [5.704, 5.12, 18.356], [9.635, 1.605, 18.409], [6.239, 5.201, 20.85], [6.57, 3.454, 22.665], [1.318, 6.947, 22.666], [6.776, 9.923, 15.349], [9.01, 3.452, 22.605], [9.79, 10.434, 11.724], [3.711, 5.196, 20.664], [6.225, 0.258, 17.104], [0.993, 1.701, 20.855], [6.571, 6.952, 22.664], [7.285, 4.795, 14.759], [1.535, 1.894, 14.445], [3.26, 1.831, 16.725], [9.436, 8.753, 17.062], [7.443, 6.296, 13.193], [1.491, 2.48, 16.248], [9.855, 1.91, 11.874], [2.494, 1.649, 11.933], [3.293, 0.022, 13.839], [7.46, 4.142, 17.756], [7.086, 0.766, 14.076], [9.916, 9.1, 14.843]]}, "structure_after_r2SCAN": {"cell_angstrom": [10.5, 10.5, 28.0], "elements": "O O Si O Si O Si O O O O Si O Si O O Si O O O O O O Si O O O O Si O O O Si Si Si O O Si O O Si O Si O O Si Si O O Si O Si Si O Si Si O O O O O O O O O O O Si O O Si Si O O Hf Hf O O O Hf Hf O O O O Hf Hf O Hf O Hf Hf O O O O O O O Hf Hf O O O O O O O O O Hf Hf O O O Hf Hf O O Hf O Hf O O O O Hf O Hf Hf O Hf Hf O O O O O Hf O Hf O O O O O O Ca Nb O O O O Nb Ca", "tags": "00001100111011010101000000110000100001011011001110101111010001100100101011122122111212212221211121221111211112211212122221222111222112221212122111111111111", "positions_angstrom": [[2.664, 7.051, 7.546], [5.564, 3.476, 8.017], [6.219, 0.589, 7.047], [2.446, 10.055, 8.957], [2.418, 3.04, 11.147], [5.657, 1.177, 10.23], [6.163, 3.412, 6.516], [1.375, 8.033, 5.513], [5.892, 0.156, 12.703], [6.78, 6.69, 10.134], [9.466, 8.372, 11.853], [8.824, 4.387, 7.335], [5.51, 7.002, 12.354], [10.156, 5.987, 15.278], [7.292, 1.156, 8.159], [0.538, 6.28, 11.883], [5.41, 6.345, 6.023], [4.123, 7.003, 9.933], [6.736, 7.254, 5.714], [-0.001, 10.417, 9.905], [0.376, 8.959, 7.764], [8.032, 5.595, 8.014], [9.531, 3.603, 8.575], [0.558, 3.048, 8.597], [3.46, 4.846, 8.595], [6.916, 9.828, 6.312], [9.16, 6.954, 14.502], [7.725, 0.14, 10.715], [0.179, 8.973, 6.166], [4.008, 6.889, 5.329], [3.392, 2.081, 8.617], [5.607, 4.732, 5.699], [0.376, 4.848, 12.577], [7.649, 8.38, 6.505], [3.836, 6.4, 8.473], [9.908, 4.815, 6.194], [5.872, 1.86, 6.05], [2.074, 0.785, 13.2], [5.21, 6.528, 7.622], [1.094, 8.109, 10.16], [8.665, 2.868, 11.942], [7.77, 8.082, 8.115], [5.442, 7.373, 10.837], [9.386, 6.733, 9.831], [9.162, 8.438, 5.867], [3.307, 0.58, 7.995], [7.972, 6.798, 9.065], [0.812, 6.805, 16.073], [9.346, 4.352, 12.125], [0.934, 4.253, 6.088], [1.732, 4.035, 12.243], [4.21, 3.451, 8.881], [7.21, 1.46, 9.757], [4.428, 9.546, 16.564], [0.992, 9.4, 9.174], [6.076, 10.378, 11.134], [0.987, 2.714, 5.467], [3.894, 3.455, 10.552], [1.383, 4.032, 7.618], [1.86, 5.415, 5.455], [4.829, 0.07, 7.743], [1.241, 3.01, 10.022], [7.801, 2.765, 10.513], [2.594, 0.757, 6.54], [7.766, 3.491, 6.535], [7.728, 2.454, 13.218], [0.278, 0.039, 5.66], [2.464, 6.873, 5.926], [5.552, 9.002, 10.594], [0.528, 1.597, 7.848], [10.364, 7.388, 10.938], [1.073, 1.298, 6.319], [6.789, 1.809, 15.73], [2.73, 7.488, 17.611], [9.156, 5.24, 18.448], [2.469, 8.594, 22.191], [0.999, 8.597, 20.798], [5.001, 6.821, 19.032], [8.97, 8.605, 20.59], [2.471, 1.592, 22.19], [8.279, 8.483, 18.534], [10.316, 10.127, 18.941], [7.943, 0.46, 18.03], [1.323, 10.346, 22.612], [1.87, 4.156, 16.308], [2.47, 5.09, 22.188], [10.387, 3.344, 21.075], [1.236, 1.73, 18.058], [7.724, 5.096, 22.175], [3.768, 6.843, 22.561], [5.133, 6.845, 21.085], [3.137, 1.218, 18.6], [3.767, 10.343, 22.566], [4.58, 5.309, 16.771], [8.686, -0.038, 13.572], [1.375, 9.504, 16.012], [8.97, 1.595, 20.593], [6.432, 8.811, 17.901], [1.002, 5.093, 20.792], [5.131, 10.344, 21.088], [2.825, 6.011, 16.222], [0.886, 10.207, 12.929], [2.485, 9.847, 18.563], [7.647, 6.542, 18.547], [3.716, 8.598, 20.605], [9.502, 5.008, 16.424], [9.959, 3.42, 18.98], [4.968, 3.348, 18.976], [4.942, 0.128, 18.861], [6.245, 8.596, 20.792], [5.134, 3.344, 21.085], [0.891, 8.6, 17.787], [9.881, 2.188, 16.38], [6.248, 1.593, 20.798], [10.303, 6.956, 18.874], [10.389, 6.845, 21.074], [4.285, 8.595, 18.432], [9.02, 6.848, 22.543], [6.577, 10.342, 22.61], [7.722, 8.596, 22.177], [8.973, 5.097, 20.59], [8.032, 3.495, 15.854], [1.323, 3.345, 22.612], [9.019, 10.347, 22.553], [3.719, 1.591, 20.604], [3.275, 7.215, 14.778], [3.135, 9.118, 15.19], [0.327, 4.946, 14.194], [7.725, 1.594, 22.181], [10.385, 10.347, 21.078], [3.768, 3.34, 22.561], [5.719, 5.026, 18.305], [9.659, 1.501, 18.349], [6.248, 5.096, 20.791], [6.578, 3.348, 22.606], [1.326, 6.842, 22.606], [6.795, 9.846, 15.313], [9.018, 3.346, 22.546], [9.791, 10.387, 11.71], [3.719, 5.091, 20.605], [6.238, 0.17, 17.078], [1.001, 1.596, 20.796], [6.579, 6.846, 22.605], [7.27, 4.723, 14.737], [1.571, 1.818, 14.385], [3.269, 1.742, 16.67], [9.453, 8.652, 16.994], [7.384, 6.269, 13.23], [1.506, 2.391, 16.189], [9.881, 1.86, 11.859], [2.535, 1.598, 11.882], [3.32, -0.064, 13.773], [7.475, 4.054, 17.701], [7.098, 0.701, 14.062], [9.936, 8.998, 14.793]]}, "run_times": ["melt and quench of 2 cells with the learned potential PET-MAD, 64 runs (155 atoms): 2,238 to 5,243 s each on 4 vCPUs (AMD EPYC, Intel Xeon).", "r²SCAN relaxation, 128 runs (155 atoms): 98 to 640 s each on 16 vCPUs (AMD EPYC, Intel Xeon).", "HSE06 single point, 4 runs (155 atoms): 400 to 647 s each on 16 vCPUs (AMD EPYC)."]}